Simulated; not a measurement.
{"series": "The hops that limit the travel of guests with a vacancy of As in zinc-blende AlAs, at the charge -1", "what_changes": "the guest", "about": "These values are gathered from the members' own records, and the series may have further members that aren't given here. A pair of members is compared in the methods that have both. The methods disagree on it if two put it in opposite orders, each by more than any stated margin, and it's otherwise too close to tell if one is within that margin. Signs are counted likewise. A percentage is null where the mean size is within the margin. Agreement between methods doesn't show that they're right.", "quantities": [{"quantity": "the migration volume, in Å³", "methods_and_checks": ["Plane-wave PAW DFT, from supercells' stresses, with each method on its own lattice. This kind missed its check against measurements. The main methods missed five measured migration volumes, all small, by 93% of their mean size on average. Only one was in a host with a gap, germanium, where r²SCAN has the right sign but over twice the size. No saddle's anisotropy was checked. A migration volume can depend on the supercell's size, mostly in oxides and Ge. In r²SCAN a larger supercell changed 13 of 77 migration volumes by over 10% and 0.5 Å³, with a median of 19% among those. Ten of them were among the 32 in oxides, and two among the five in Ge."], "members": [{"member": "N on a site of As paired with a vacancy of As", "note": "The atom that moves most is As.", "r²SCAN": 0.9, "HSE06": 0.3, "PBEsol": -0.6}, {"member": "Sb on a site of As paired with a vacancy of As", "note": "The atom that moves most is As. The stress and the energies under pressure disagree on this volume.", "r²SCAN": 8.0, "DD-r²SCAN": 8.1}]}]}